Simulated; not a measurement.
{"formula": "InTe2", "space_group": "Cmcm", "property": "orbital make-up of the electronic states", "method": {"name": "r²SCAN+rVV10, with Löwdin's projections of the states", "program": "our DFT code", "known_error": "In our tests on 61 crystals, our DFT code and VASP agreed within 0.05 eV on a centre and 1 point on a share nine times in ten, but another choice of orbitals often changes a share by 10 to 60% of itself, and typically moves a centre by 0.1 eV, or by 0.3 for an early metal's d and 0.7 for a metal's p."}, "notes": ["Our DFT code projects the states on free atoms' orbitals, made orthogonal by Löwdin's method, and our own script averages over energy, so counts and shares are approximate.", "A shell's centre is the mean energy of the middle 80% of its filled states, over all its element's atoms, and its marks are the means around their 10% and 90% points. Its count includes its share of the bonds, so a formally empty shell has one too.", "Energies are from the Fermi level, and states are counted down to −17 eV. A shell may have gaps between its marks, so its centre is a mean and needn't be a level. Weight in a distant band can pull a mark far out, and the centre too.", "Densities of states are of both spins, and are converged to about 5%, except beside narrow peaks and in dips. Those at the Fermi level are averaged over about 0.1 eV, so beside a steep edge they take in its tail.", "The rest of the states lies in shells that aren't named, such as most elements' outer s, or in no orbital, as between the atoms.", "These states are calculated without spin–orbit coupling, which would split In 5p and Te 5p."], "values": {"filled_shells": {"In 5s": {"electrons_per_atom": 1.2, "centre_eV": -5.72, "lower_mark_eV": -10.2, "upper_mark_eV": -2.7}, "In 5p": {"electrons_per_atom": 1.8, "centre_eV": null, "lower_mark_eV": null, "upper_mark_eV": -1.3}, "Te 5s": {"electrons_per_atom": 1.8, "centre_eV": -11.0, "lower_mark_eV": -12.4, "upper_mark_eV": -6.8}, "Te 5p": {"electrons_per_atom": 4.2, "centre_eV": -2.55, "lower_mark_eV": -5.5, "upper_mark_eV": -0.6}}, "states_at_the_fermi_level_per_eV_per_atom": 0.25, "mean_states_per_eV_per_atom_in_ranges_from_the_fermi_level": {"−1.5 to 0 eV": 0.66, "−0.3 to 0 eV": 0.44, "0 to 0.3 eV": 0.18, "0 to 1.5 eV": 0.3}, "shares_at_the_fermi_level_percent": {"Te 5p": 89, "Te 5s": 3, "In 5p": 3, "In 5s": 2, "the rest": 2}, "states_at_the_fermi_level_per_eV_per_atom_of_its_element": {"In 5s": 0.017, "In 5p": 0.024, "Te 5s": 0.012, "Te 5p": 0.34}}, "structure": {"cell": {"a": 4.268, "b": 14.565, "c": 5.943}, "sites": [["In", "4c", 0, 0.1635, 0.25], ["Te", "4c", 0, 0.5165, 0.25], ["Te", "4c", 0, 0.8053, 0.25]], "relaxed_in": "r²SCAN+rVV10", "starting_structure": "a calculated one from the Alexandria database"}, "ground_state": {"method": "r²SCAN+rVV10", "program": "our DFT code", "energy_above_hull_meV_per_atom": 67, "magnetic_order": "none"}, "notes_on_the_results": {"notes": ["Part of In 5p lies far down, among the s bands, which pull its lower mark down to −11.6 eV, and can pull its centre too, which comes out at −4.80 eV, so neither is given as a value.", "Within 1.5 eV of the Fermi level the density of states, per eV and atom and averaged over about 0.1 eV, is highest (0.78) at −0.65 eV. Within 1.5 eV of the Fermi level it is lowest (0.16) at +0.10 eV."]}, "run_times": {"this_property": ["Our DFT code, r²SCAN+rVV10 single point with density of states (6 atoms, 486 k-points, 2,816-point k-mesh for the density of states): 31 s on 16 vCPUs (AMD EPYC)."]}}